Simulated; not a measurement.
{"material": "amorphous SiO₂/largely crystalline HfO₂ with an oxide layer of 50% Mg and 50% W, at 3.6×10¹⁴ cations/cm²", "family": "thinner and thicker dipole layers between amorphous silica and largely crystalline hafnia", "design": {"dopant": "Mg", "codopant": "W", "share": 50, "cations": 4}, "added_cations_1e14_per_cm2": {"Mg": 1.81, "W": 1.81}, "method": "Learned potentials made this structure. NEP89 quenched the two films, and PET-MAD relaxed them, and then, with every mass set to 25 u, melted the middle of the stack at 5000 K, held it at 3200 K for 4.5 ps, cooled it to 1400 K in 9 ps and then to 100 K, and relaxed it. r²SCAN at 500 eV (PAW, Γ point, dipole correction) then relaxed it for up to 12 steps, towards 0.12 eV/Å. Atoms tagged 0 stayed where the potentials put them, and those tagged 2 moved as one body. The undoped stacks' and crystalline oxides' values were calculated beforehand in the DFT code, with the same PAW files. A threshold shift is the vacuum step of a blank, which is the same stack with a layer of HfO₂, less this stack's. The blank's layer has as many cations as this one. What HSE06 adds to the blank is taken from a blank with eight. No cell was tested for whether bonds still join the silica to the hafnia.", "check_against_measurements": "At this dose the method failed its check. With La, Al and Y, mean shifts from the blank were 0.165 V off, where predicting no shift gives 0.166, though the three came out in the measured order. From the stack with no layer, which wasn't the check's zero, they were 0.05 V off. The measured values were interpolated or scaled from other doses, and the other elements and quantities are unchecked at this one. Measured with Mg alone, in other stacks: −0.2 V (Ritzenthaler et al., ICICDT 2015) and −0.5 V (Sato et al., VLSI Symposium 2008), both at unknown doses. No measured shift was compared for W.", "limits": "There is no silicon channel, gate metal or fixed charge, and the layer was put at the interface by hand. The potentials have no explicit long-range electrostatics. PET-MAD's energies favour large dipoles more than r²SCAN's do, so it probably exaggerates differences between layers. The slab's free faces can set its gap. The melt's height is fixed by an assumed volume for each oxide, which the added thickness mostly repeats.", "note": "This is one small glass. Its step scatters from glass to glass by 0.6 to 1.2 V, depending on the layer, so only the mean of many is a prediction. A state's shares are as the DFT code divides it among the atoms, and another division would give other shares.", "zero_of_the_shifts": "The blank only adds HfO₂ to HfO₂, which should shift nothing, yet its vacuum step lies 0.21 ± 0.05 V from that of the stack with no layer, for an unknown cause. So the zero of these shifts is unsure by about that much, and those from the blank were mostly more negative than the measured ones.", "threshold_shift_of_all_cells_V": {"mean": -0.209, "standard_error": 0.069, "cells": 128, "mean_from_the_stack_with_no_layer": 0.004}, "r2SCAN": {"vacuum_step_hafnia_less_silica_eV": -1.246, "slab_gap_eV": 3.433, "highest_filled_state_shares": {"O": 0.95, "Si": 0.0, "Hf": 0.04, "Mg": 0.0, "W": 0.0}, "lowest_empty_state_shares": {"O": 0.4, "Si": 0.01, "Hf": 0.06, "Mg": 0.01, "W": 0.52}, "threshold_shift_V": 0.247, "largest_force_left_eV_per_angstrom": 0.119, "dopants": {"Mg": {"effective_coordination_number": 4.24, "oxygen_bond_angstrom": 2.025, "share_of_its_oxygens_on_Si": 0.43, "share_of_its_oxygens_on_Hf": 0.86}, "W": {"effective_coordination_number": 5.08, "oxygen_bond_angstrom": 1.879, "share_of_its_oxygens_on_Si": 0.09, "share_of_its_oxygens_on_Hf": 0.91}}, "Si_O_Si_bridges": 45, "oxygens_on_one_Si": 6, "O_O_bonds": 0}, "structure_from_the_learned_potentials": {"cell_angstrom": [10.5, 10.5, 28.0], "elements": "O O Si O O O O Si Si O O Si O O O Si O O Si Si Si O O Si O O O Si O O Si Si O O O O O Si Si O O O Si Si O O Si O O Si O O O O O O O O O Si O Si Si O O O O Si Si O O Si O Hf O Hf O Hf Hf O O Hf Hf O O O O Hf O O O O O O O Hf O Hf O Hf O Hf O O Hf O O Hf O O O Hf O Hf O O O O O Hf O O O Hf O O O O Hf Hf O Hf Hf Hf O O O Hf O O O O O Hf Mg O O O O Mg W O W O O O", "tags": "011101000101001110010010000011001100010010101110111010100001101011110111112211121121222211222112111112122111222222221111121112121221121222211222111111111111", "positions_angstrom": [[2.293, 9.936, 7.17], [7.84, 0.511, 9.875], [3.855, 6.19, 14.789], [3.139, 4.703, 11.056], [10.026, 10.475, 7.375], [9.903, 6.038, 11.931], [7.614, 9.796, 6.066], [3.198, 8.731, 6.576], [0.568, 2.601, 8.643], [1.062, 1.495, 13.43], [9.346, 1.275, 5.278], [2.343, 0.661, 12.868], [1.461, 1.271, 8.651], [9.196, 4.045, 5.41], [5.651, 2.924, 11.946], [6.265, 6.015, 9.81], [5.15, 6.691, 15.629], [6.15, 9.936, 8.222], [1.002, 10.329, 8.069], [6.987, 3.715, 11.496], [3.392, 6.002, 7.452], [3.493, 7.612, 7.728], [7.531, 4.931, 12.434], [0.441, 7.893, 5.775], [5.853, 1.203, 6.26], [0.282, 7.858, 7.417], [1.754, 5.787, 7.518], [6.083, 5.442, 6.717], [6.547, 4.43, 10.093], [5.304, 0.558, 10.664], [0.398, 6.431, 8.227], [9.341, 2.633, 6.199], [4.879, 6.536, 10.613], [3.783, 2.535, 9.976], [2.081, 8.043, 5.503], [0.166, 2.857, 7.101], [4.703, 9.292, 6.094], [3.084, 3.939, 9.638], [6.062, 10.117, 6.605], [10.09, 9.16, 5.194], [3.57, 1.596, 12.452], [6.029, 2.026, 8.721], [3.649, 6.108, 11.66], [9.2, 10.286, 5.97], [0.75, 9.472, 9.427], [1.517, 3.749, 9.261], [0.534, 9.866, 10.97], [9.614, 5.577, 7.632], [9.947, 0.515, 11.278], [4.582, 1.916, 11.249], [9.731, 2.44, 9.511], [6.267, 6.156, 8.16], [4.213, 6.032, 13.177], [4.55, 5.86, 6.25], [1.957, 10.308, 11.566], [10.116, 6.56, 5.263], [7.469, 5.895, 5.944], [5.995, 3.833, 6.721], [8.076, 2.392, 7.178], [6.307, 0.567, 9.386], [2.775, 10.151, 14.088], [9.087, 5.544, 6.055], [8.912, 1.517, 10.547], [3.85, 4.76, 8.421], [0.097, 8.486, 11.718], [2.186, 6.912, 11.769], [7.556, 6.743, 10.529], [0.602, 6.976, 11.344], [6.465, 2.39, 7.203], [8.153, 2.592, 11.475], [0.54, 6.635, 9.771], [8.259, 6.335, 11.979], [6.566, 4.628, 19.2], [8.106, 0.467, 18.628], [4.7, 0.525, 20.796], [8.192, 1.787, 22.375], [7.942, 7.957, 15.903], [1.209, 6.009, 18.704], [2.963, 3.48, 17.07], [6.438, 2.938, 22.804], [10.013, 7.045, 18.45], [6.089, 8.202, 16.486], [9.938, 4.373, 21.273], [8.554, 2.409, 18.45], [4.699, 5.775, 20.791], [9.945, 0.497, 22.75], [1.189, 0.53, 20.792], [4.694, 7.035, 22.373], [10.384, 2.861, 15.389], [6.404, 6.98, 18.176], [9.948, 8.188, 22.802], [8.195, 8.503, 20.989], [4.697, 8.502, 20.984], [7.966, 0.092, 13.972], [10.139, 1.061, 16.979], [4.693, 1.787, 22.376], [7.414, 2.311, 15.886], [4.665, 5.809, 18.655], [5.217, 1.549, 14.874], [6.758, 3.335, 17.59], [1.807, 10.315, 16.541], [1.19, 1.788, 22.374], [8.062, 7.535, 13.01], [1.189, 3.254, 20.983], [1.191, 7.038, 22.369], [1.367, 2.427, 18.166], [1.085, 4.829, 17.022], [10.059, 3.259, 17.456], [6.449, 0.497, 22.747], [4.692, 3.249, 20.981], [2.941, 5.745, 22.735], [9.945, 9.625, 21.276], [8.188, 5.781, 20.792], [2.94, 4.368, 21.27], [8.189, 3.254, 20.985], [1.184, 5.778, 20.789], [5.618, 9.662, 15.02], [2.398, 2.034, 15.553], [4.577, 9.515, 17.197], [9.026, 8.521, 14.415], [2.864, 10.087, 19.194], [2.942, 8.185, 22.801], [2.972, 4.455, 19.054], [4.761, 0.302, 18.734], [8.357, 4.667, 17.166], [6.443, 5.745, 22.748], [10.022, 4.572, 19.167], [6.442, 8.187, 22.806], [3.852, 0.308, 15.73], [6.448, 9.62, 21.278], [8.2, 0.53, 20.794], [1.155, 0.424, 18.468], [8.316, 6.016, 18.644], [6.441, 4.372, 21.275], [10.465, 10.085, 14.74], [9.94, 2.939, 22.802], [2.942, 0.496, 22.743], [8.194, 7.035, 22.377], [2.941, 2.937, 22.8], [2.667, 7.258, 14.984], [9.915, 10.064, 19.12], [1.194, 8.505, 20.979], [9.939, 5.746, 22.745], [2.945, 9.621, 21.276], [1.52, 8.782, 15.005], [6.253, 1.702, 18.6], [7.352, 10.34, 16.78], [0.059, 7.387, 14.828], [6.508, 9.748, 19.204], [1.244, 5.9, 15.336], [6.846, 0.697, 15.196], [3.92, 1.62, 17.417], [0.704, 1.236, 15.312], [4.892, 4.247, 17.303], [3.014, 6.887, 18.343], [3.12, 4.826, 15.378]]}, "structure_after_r2SCAN": {"cell_angstrom": [10.5, 10.5, 28.0], "elements": "O O Si O O O O Si Si O O Si O O O Si O O Si Si Si O O Si O O O Si O O Si Si O O O O O Si Si O O O Si Si O O Si O O Si O O O O O O O O O Si O Si Si O O O O Si Si O O Si O Hf O Hf O Hf Hf O O Hf Hf O O O O Hf O O O O O O O Hf O Hf O Hf O Hf O O Hf O O Hf O O O Hf O Hf O O O O O Hf O O O Hf O O O O Hf Hf O Hf Hf Hf O O O Hf O O O O O Hf Mg O O O O Mg W O W O O O", "tags": "011101000101001110010010000011001100010010101110111010100001101011110111112211121121222211222112111112122111222222221111121112121221121222211222111111111111", "positions_angstrom": [[2.293, 9.936, 7.17], [7.871, 0.492, 9.823], [3.899, 6.19, 14.765], [3.183, 4.693, 11.051], [10.026, 10.475, 7.375], [9.966, 5.986, 11.922], [7.614, 9.796, 6.066], [3.198, 8.731, 6.576], [0.568, 2.601, 8.643], [1.095, 1.491, 13.369], [9.346, 1.275, 5.278], [2.367, 0.638, 12.826], [1.461, 1.271, 8.651], [9.196, 4.045, 5.41], [5.655, 2.938, 11.937], [6.318, 5.982, 9.8], [5.176, 6.716, 15.619], [6.15, 9.936, 8.222], [1.002, 10.329, 8.069], [7.011, 3.69, 11.481], [3.392, 6.002, 7.452], [3.493, 7.612, 7.728], [7.582, 4.902, 12.406], [0.441, 7.893, 5.775], [5.853, 1.203, 6.26], [0.282, 7.858, 7.417], [1.754, 5.787, 7.518], [6.083, 5.442, 6.717], [6.588, 4.393, 10.066], [5.343, 0.559, 10.671], [0.398, 6.431, 8.227], [9.341, 2.633, 6.199], [4.945, 6.506, 10.606], [3.789, 2.519, 9.967], [2.081, 8.043, 5.503], [0.166, 2.857, 7.101], [4.703, 9.292, 6.094], [3.092, 3.928, 9.635], [6.062, 10.117, 6.605], [10.09, 9.16, 5.194], [3.601, 1.568, 12.435], [6.029, 2.026, 8.721], [3.705, 6.096, 11.644], [9.2, 10.286, 5.97], [0.775, 9.445, 9.407], [1.525, 3.741, 9.265], [0.554, 9.83, 10.947], [9.614, 5.577, 7.632], [9.957, 0.467, 11.257], [4.605, 1.914, 11.237], [9.741, 2.431, 9.52], [6.267, 6.156, 8.16], [4.262, 6.031, 13.158], [4.55, 5.86, 6.25], [1.981, 10.276, 11.532], [10.116, 6.56, 5.263], [7.469, 5.895, 5.944], [5.995, 3.833, 6.721], [8.076, 2.392, 7.178], [6.327, 0.568, 9.38], [2.8, 10.147, 14.056], [9.087, 5.544, 6.055], [8.927, 1.481, 10.535], [3.85, 4.76, 8.421], [0.132, 8.45, 11.704], [2.241, 6.901, 11.731], [7.64, 6.686, 10.483], [0.652, 6.942, 11.337], [6.465, 2.39, 7.203], [8.144, 2.533, 11.469], [0.564, 6.614, 9.766], [8.323, 6.292, 11.942], [6.683, 4.649, 19.129], [8.229, 0.497, 18.556], [4.825, 0.565, 20.733], [8.317, 1.827, 22.312], [7.999, 7.969, 15.821], [1.316, 6.018, 18.64], [3.052, 3.482, 17.019], [6.563, 2.978, 22.741], [10.131, 7.052, 18.358], [6.166, 8.224, 16.432], [10.063, 4.413, 21.21], [8.638, 2.445, 18.391], [4.825, 5.815, 20.727], [10.07, 0.536, 22.686], [1.314, 0.57, 20.728], [4.819, 7.074, 22.309], [10.442, 2.869, 15.319], [6.501, 6.994, 18.113], [10.073, 8.228, 22.739], [8.321, 8.543, 20.926], [4.822, 8.542, 20.92], [8.004, 0.108, 13.886], [10.218, 1.088, 16.941], [4.818, 1.827, 22.312], [7.499, 2.322, 15.802], [4.775, 5.821, 18.586], [5.261, 1.562, 14.862], [6.854, 3.357, 17.521], [1.865, 10.311, 16.494], [1.315, 1.828, 22.311], [8.118, 7.51, 12.95], [1.314, 3.294, 20.919], [1.316, 7.078, 22.306], [1.445, 2.446, 18.12], [1.17, 4.83, 16.957], [10.141, 3.284, 17.391], [6.574, 0.537, 22.684], [4.817, 3.289, 20.917], [3.067, 5.785, 22.671], [10.07, 9.665, 21.212], [8.313, 5.82, 20.728], [3.066, 4.408, 21.207], [8.315, 3.294, 20.921], [1.309, 5.818, 20.726], [5.672, 9.677, 14.952], [2.449, 2.027, 15.497], [4.671, 9.529, 17.154], [9.074, 8.531, 14.336], [2.98, 10.111, 19.141], [3.067, 8.225, 22.737], [3.077, 4.465, 18.988], [4.876, 0.324, 18.673], [8.458, 4.688, 17.094], [6.568, 5.785, 22.685], [10.126, 4.595, 19.104], [6.567, 8.227, 22.742], [3.911, 0.299, 15.688], [6.573, 9.66, 21.215], [8.325, 0.57, 20.73], [1.271, 0.452, 18.428], [8.429, 6.038, 18.572], [6.566, 4.412, 21.211], [10.505, 10.096, 14.708], [10.065, 2.979, 22.739], [3.067, 0.536, 22.679], [8.319, 7.075, 22.313], [3.066, 2.977, 22.737], [2.692, 7.24, 14.955], [10.032, 10.089, 19.061], [1.32, 8.545, 20.915], [10.064, 5.786, 22.681], [3.07, 9.661, 21.212], [1.553, 8.772, 14.989], [6.358, 1.724, 18.521], [7.422, 10.363, 16.711], [0.092, 7.384, 14.745], [6.634, 9.779, 19.135], [1.267, 5.869, 15.244], [6.905, 0.712, 15.132], [3.979, 1.621, 17.372], [0.76, 1.246, 15.258], [4.985, 4.245, 17.247], [3.116, 6.891, 18.296], [3.19, 4.812, 15.334]]}, "run_times": ["melt and quench of 2 cells with the learned potential PET-MAD, 64 runs (156 atoms): 2,168 to 6,032 s each on 4 vCPUs (AMD EPYC, Intel Xeon).", "r²SCAN relaxation, 128 runs (156 atoms): 76 to 901 s each on 16 vCPUs (AMD EPYC, Intel Xeon).", "HSE06 single point, 4 runs (156 atoms): 387 to 695 s each on 16 vCPUs (AMD EPYC)."]}